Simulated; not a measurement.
{"material": "amorphous Hf₀.₇Ti₀.₃O₂ on Ge", "family": "amorphous insulators on silicon, germanium and other cubic channels", "design": {"channel": "Ge", "host": "Hf", "guest": "Ti", "share": 0.3, "nitrogen": 0}, "what": "band alignment of amorphous Hf₀.₇Ti₀.₃O₂ and Ge(001), as the mean of 10 stacks", "method": "A stack is periodic, with two abrupt interfaces on Ge(001), and has no native oxide, interlayer, hydrogen or fixed charge. The insulator has just enough extra anions to take the electrons of the faces' cut bonds. The insulator was melted and quenched between the faces by the learned potential PET-MAD, with every mass set to 25 u, under restraints that keep the channel whole, its back bonds free of anions, the anions apart and the film unpolarised. Then r²SCAN relaxed it for up to about eight steps at one k-point, with the channel's inner planes held, and lined up the two sides by the potentials at their atoms. The insulator's edges are medians over 6 cells of the glass alone, which PET-MAD quenched and r²SCAN relaxed. They are from PBE0 with 1/ε∞ of exact exchange, in one snapshot of PET-MAD's zero-point and 300 K vibrations. The channel's edges are HSE06's at r²SCAN's lattice, with the valence edge raised as spin–orbit coupling raises r²SCAN's. The code is our DFT code, but for the channel's lattice and spin–orbit shift and the glass's ε∞, which are VASP's. The optical permittivity is from r²SCAN in VASP.", "check_against_measurements": {"summary": "This method failed its check, against internal photoemission from one group on 12 channels and photoemission from seven groups on silicon. Between channels, a change in the insulator's conduction edge over the channel's valence edge was 0.68 eV off (root mean square), where 0.5 was allowed and predicting no change gives 0.70. A change of insulator was 0.69 eV off for electrons, against 0.64, and 0.87 for holes, against 0.92. Without silica, both were about twice as far off as predicting no change. Against internal photoemission, the conduction edges of insulators other than silica lay 0.5 eV too low on silicon, on average, and 0.5 eV too high on germanium. Barriers for holes were 0.7 eV too high on average, and Al₂O₃'s and HfO₂'s on silicon 0.9 to 2.3 eV too high. Nine of the alloy channels weren't compared, SiGe among them. The channel's gap, which the barrier for electrons subtracts, is unchecked, as are the density, the permittivity and the bonds.", "properties": {}}, "caveats": ["The potential feels no long-range field, and it sets where the ions near the interface end up, and so the interface's dipole. Melting eight pairs again in r²SCAN moved their mean barriers by up to 0.7 eV, and the standard errors leave that out.", "A stack has a gap if r²SCAN gives it over 0.3 eV at its one k-point. The others are averaged in, and the mean is unsound if they are the majority.", "By our own rule, a cell is partly crystallised if its cations' strongest Bragg peak is over half a perfect crystal's. Glassy ones have 0.15 to 0.4 of it, and some lie between.", "The hybrid's gaps of these glasses can miss those of real films by about 2 eV either way. Silica's is 9.9 eV against a measured 8.9 (Afanas'ev and Stesmans, 2000)."], "against_photoemission": "This very pair wasn't compared. In the check's HfO₂ on Ge, the insulator's conduction edge over the channel's valence edge is 0.52 eV above one group's measured value, and the barrier for holes is within 0.1 eV of what follows from that group's gap of the insulator. This design may miss by another amount.", "percent_of_stacks_with_a_gap": 90.0, "channel_gap_ev": 0.618, "values": {"electron_barrier_ev": 1.881, "hole_barrier_ev": 2.792, "insulator_gap_ev": 5.291, "density_g_cm3": 7.44, "optical_permittivity": 4.368}, "standard_errors_of_sampling": {"electron_barrier_ev": 0.134, "hole_barrier_ev": 0.119, "insulator_gap_ev": 0.133, "density_g_cm3": 0.106, "optical_permittivity": 0.06}, "standard_deviation_between_stacks_ev": 0.323, "with_the_glass_edges_from": {"r2scan": {"electron_barrier_ev": 1.116, "hole_barrier_ev": 1.926}, "hse06": {"electron_barrier_ev": 1.677, "hole_barrier_ev": 2.606}, "dielectric_dependent_pbe0_at_rest": {"electron_barrier_ev": 1.942, "hole_barrier_ev": 2.891}}, "partly_crystallised_but_counted_with_the_rest": {"stacks": "0 of 10", "cells_of_the_glass": "0 of 6"}, "definitions": "The barrier for holes is the channel's valence edge less the insulator's, and that for electrons is the insulator's conduction edge less the channel's. By our own rule, the glass's valence edge passes over one filled level for every 20 anions, which in oxides usually puts it 0.2 to 0.7 eV under the highest, and with nitrogen can put it further. Its conduction edge passes over up to as many empty levels that are spread over fewer than ten atoms.", "run_times": ["r²SCAN and HSE06 on the channel's crystal in our DFT code (8 atoms): 44 s on 16 vCPUs (Intel Xeon).", "melt, quench and vibrations of the glass with PET-MAD, 6 runs (99 atoms): 1,071 to 1,687 s each on 4 vCPUs (AMD EPYC, Intel Xeon).", "r²SCAN relaxation of the glass in our DFT code, 6 runs (99 atoms): 210 to 593 s each on 16 vCPUs (AMD EPYC).", "levels of the glass in our DFT code, once with HSE06 and twice with dielectric-dependent PBE0, 6 runs (99 atoms): 359 to 707 s each on 16 vCPUs (AMD EPYC, Intel Xeon).", "melt and quench of the insulator on the channel with PET-MAD, 10 runs (224 atoms): 594 to 1,054 s each on 16 vCPUs (AMD EPYC, Intel Xeon).", "r²SCAN relaxation of the stack in our DFT code, 10 runs (224 atoms): 370 to 899 s each on 16 vCPUs (AMD EPYC, Intel Xeon)."]}